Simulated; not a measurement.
{"formula": "C17H16O2", "space_group": "P-1", "property": "Bader charges", "method": {"name": "r²SCAN+rVV10, with Bader's analysis of the density", "program": "our DFT code", "known_error": "In our tests on over 100 crystals, our DFT code's and VASP's mean charges of an element differed by 0.01 e in the median, and by about 0.3 e at most, in perchlorates, where our DFT code's match a calculation with all the electrons."}, "notes": ["Sites are numbered by element in the order of the structure's list, and are given only where an element's atoms differ by 0.05 e or more.", "A Bader charge is not an oxidation state: in a salt it's usually smaller, and in an alloy it also counts how the atoms share the space.", "Our own script averages the atoms' charges, and gives any maximum of the density on a bond between two like atoms of a non-metal or metalloid to those atoms.", "The remaining notes are on the crystal's structure and ground state.", "In a crystal of molecules, the gap in r²SCAN+rVV10 was typically 35 to 45% narrower than by G₀W₀ in our tests."], "values": {"mean_charges_e": {"C": 0.09, "H": 0.05, "O": -1.18}, "charges_of_unlike_sites_e": {"C1": -0.01, "C2": -0.01, "C3": -0.03, "C4": -0.04, "C5": -0.03, "C6": -0.04, "C7": -0.03, "C8": -0.04, "C9": -0.03, "C10": -0.02, "C11": -0.02, "C12": -0.04, "C13": 0.46, "C14": -0.04, "C15": -0.04, "C16": 0.53, "C17": 1.02, "H1": 0.07, "H2": 0.06, "H3": 0.03, "H4": 0.08, "H5": 0.04, "H6": 0.07, "H7": 0.03, "H8": 0.02, "H9": 0.04, "H10": 0.06, "H11": 0.03, "H12": 0.04, "H13": 0.06, "H14": 0.03, "H15": 0.08, "H16": 0.03, "O1": -1.2, "O2": -1.15}, "mean_basin_volumes_Å3": {"C": 9.9, "H": 6.6, "O": 16.3}}, "structure": {"cell": {"a": 4.906, "b": 10.636, "c": 12.216, "alpha": 91.91, "beta": 89.73, "gamma": 81.12}, "sites": [["C", "2i", 0.0197, 0.1423, 0.1634], ["C", "2i", 0.0091, 0.8372, 0.7217], ["C", "2i", 0.0072, 0.7352, 0.251], ["C", "2i", 0.0572, 0.4271, 0.6234], ["C", "2i", 0.0869, 0.6132, 0.2895], ["C", "2i", 0.1662, 0.7859, 0.9031], ["C", "2i", 0.1815, 0.084, 0.3534], ["C", "2i", 0.2143, 0.1843, 0.7012], ["C", "2i", 0.2049, 0.473, 0.1245], ["C", "2i", 0.2131, 0.7431, 0.6787], ["C", "2i", 0.2468, 0.0454, 0.1154], ["C", "2i", 0.2772, 0.3461, 0.5745], ["C", "2i", 0.3127, 0.5259, 0.2301], ["C", "2i", 0.3567, 0.2248, 0.6134], ["C", "2i", 0.3756, 0.6919, 0.861], ["C", "2i", 0.3937, 0.6685, 0.7472], ["C", "2i", 0.4173, 0.3758, 0.0671], ["H", "2i", -0.0016, 0.5225, 0.5946], ["H", "2i", 0.0269, 0.4264, 0.1436], ["H", "2i", 0.1217, 0.1043, 0.4389], ["H", "2i", 0.1316, 0.5501, 0.0703], ["H", "2i", 0.1201, 0.7656, 0.1826], ["H", "2i", 0.1539, 0.8008, 0.9914], ["H", "2i", 0.1833, -0.0174, 0.3347], ["H", "2i", 0.236, 0.9495, 0.143], ["H", "2i", 0.2759, 0.0899, 0.7325], ["H", "2i", 0.2299, 0.7247, 0.5908], ["H", "2i", 0.2397, 0.0434, 0.0261], ["H", "2i", 0.3938, 0.1021, 0.343], ["H", "2i", 0.3868, 0.3791, 0.5065], ["H", "2i", 0.4494, 0.0672, 0.1395], ["H", "2i", 0.4851, 0.5765, 0.2114], ["H", "2i", 0.5295, 0.1623, 0.5756], ["O", "2i", 0.409, 0.3513, 0.9686], ["O", "2i", 0.4178, 0.4231, 0.3006]], "relaxed_in": "r²SCAN+rVV10", "starting_structure": "a measured one from the Crystallography Open Database"}, "ground_state": {"method": "r²SCAN+rVV10", "program": "our DFT code", "energy_above_hull_meV_per_atom": 159, "magnetic_order": "none"}, "notes_on_the_results": {"notes": ["The basins leave out 2% of the cell, where the density is under 0.001 electrons per bohr³.", "The remaining notes are on the crystal's structure and ground state.", "Its volume ends 8% smaller than in the measured structure from which it began. The calculation leaves out thermal and zero-point expansion."]}, "run_times": {"this_property": ["Our DFT code, r²SCAN+rVV10 single point with Bader charges (70 atoms, 72 k-points): 63 s on 16 vCPUs (Intel Xeon)."]}}